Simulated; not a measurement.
{"formula": "La4NiCo3O12", "space_group": "P-1", "property": "Bader charges", "method": {"name": "r²SCAN+U (U = 2.4 eV on Ni and 2.3 eV on Co), with Bader's analysis of the density", "program": "our DFT code", "known_error": "In our tests on over 100 crystals, our DFT code's and VASP's mean charges of an element differed by 0.01 e in the median, and by about 0.3 e at most, in perchlorates, where our DFT code's match a calculation with all the electrons."}, "notes": ["Sites are numbered by element in the order of the structure's list, and are given only where an element's atoms differ by 0.05 e or more.", "A Bader charge is not an oxidation state: in a salt it's usually smaller, and in an alloy it also counts how the atoms share the space.", "Our own script averages the atoms' charges, and gives any maximum of the density on a bond between two like atoms of a non-metal or metalloid to those atoms.", "The remaining notes are on the crystal's structure and ground state.", "In our tests on oxides, the gap in r²SCAN with a U missed measured ones by 0.5 eV on average, and was about as often too wide as too narrow.", "r²SCAN+U can choose the wrong magnetic order, or give one to a crystal that really has none."], "values": {"mean_charges_e": {"La": 2.16, "Ni": 1.36, "Co": 1.63, "O": -1.24}, "charges_of_unlike_sites_e": {"Co1": 1.53, "Co2": 1.65, "Co3": 1.72}, "mean_basin_volumes_Å3": {"La": 17.0, "Ni": 7.8, "Co": 7.0, "O": 11.1}}, "structure": {"cell": {"a": 5.421, "b": 5.471, "c": 7.757, "alpha": 89.96, "beta": 90.13, "gamma": 90.68}, "sites": [["La", "2i", 0.0172, 0.5003, 0.249], ["La", "2i", 0.4788, 0.9928, 0.7513], ["Ni", "1a", 0, 0, 0], ["Co", "1b", 0, 0, 0.5], ["Co", "1e", 0.5, 0.5, 0], ["Co", "1h", 0.5, 0.5, 0.5], ["O", "2i", 0.0058, 0.0637, 0.744], ["O", "2i", 0.2215, 0.7318, 0.5363], ["O", "2i", 0.2376, 0.7204, 0.9659], ["O", "2i", 0.2765, 0.2294, 0.4677], ["O", "2i", 0.277, 0.2402, 0.0364], ["O", "2i", 0.4946, 0.5662, 0.2435]], "relaxed_in": "r²SCAN+U (U = 2.4 eV on Ni and 2.3 eV on Co)", "starting_structure": "a guess, made by putting other elements into another crystal's structure, and relaxing or resizing it with learned potentials"}, "ground_state": {"method": "r²SCAN+U", "program": "our DFT code", "energy_above_hull_meV_per_atom": 2, "magnetic_order": "ferromagnetic", "kind_of_order_is_decided_in_this_method": false}, "run_times": {"this_property": ["Our DFT code, r²SCAN+U single point with Bader charges (20 atoms, 196 k-points, spin-polarised): 2.1 min on 16 vCPUs (AMD EPYC)."]}}